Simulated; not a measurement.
{"formula": "Rb2TlSb2", "space_group": "C2/m", "property": "Mössbauer parameters", "of": {"nucleus": "121Sb"}, "method": {"name": "r²SCAN+rVV10", "program": "dft", "known_error": "In our tests its isomer shifts missed 16 measured ones by 0.5 mm/s on average, and its quadrupole couplings missed 83 measured ones of various elements, three of them Sb's, by 10% in the median."}, "notes": ["The parameters are for atoms at rest. Velocities are for the γ ray of 37.13 keV. The coupling is eQVzz, for the ground level's tabulated quadrupole moment Q of −543 mb (Stone, IAEA, INDC(NDS)-0833, 2021). A site's number counts its element's sites in the structure's order.", "The isomer shift is against InSb, from the density at the nucleus by a straight line that is fitted to the measured shifts of 16 sites. In our tests that line put InSb itself at +0.47 mm/s, and not at zero. How well it ranks similar crystals hasn't been tested.", "Spin–orbit coupling is left out, which can move the gradients at and beside Tl and Sb. In our tests it moved some heavy elements' by next to nothing, and Bi's in Bi₂Se₃ by over half.", "Where the asymmetry is near 1, the signs and Vzz's axis say little."], "structure": {"cell": {"a": 12.433, "b": 5.805, "c": 12.275, "beta": 120.4}, "sites": [["Rb", "4i", 0.0061, 0, 0.1861], ["Rb", "4i", 0.1822, 0, 0.6005], ["Tl", "4i", 0.2753, 0, 0.1399], ["Sb", "4i", 0.3697, 0, 0.9469], ["Sb", "4i", 0.4825, 0, 0.6059]], "relaxed_in": "r²SCAN+rVV10", "starting_structure": "a calculated one from the Alexandria database"}, "values": {"sites": {"Sb1": {"isomer_shift_mm_per_s": -1.1, "quadrupole_coupling_mm_per_s": 9.54, "Vzz_1e21_V_per_m2": -21.8, "asymmetry": 0.95, "Vzz_axis": "at 81° to its shortest bond (to Sb)"}, "Sb2": {"isomer_shift_mm_per_s": -0.23, "quadrupole_coupling_mm_per_s": 15.31, "Vzz_1e21_V_per_m2": -34.9, "asymmetry": 0.87, "Vzz_axis": "along b"}}, "mean_isomer_shift_mm_per_s": -0.67}, "ground_state": {"method": "r²SCAN+rVV10", "program": "dft", "energy_above_hull_meV_per_atom": 44, "magnetic_order": "none"}, "notes_on_the_results": {"notes": ["By Löwdin's projections, Sb1's valence shell holds 1.66 s and 3.58 p electrons, of which the p orbital along the axis of Vzz holds 1.38 electrons, and the two across it 1.10 each on average; Sb2's valence shell holds 1.69 s and 3.95 p electrons, of which the p orbital along the axis of Vzz holds 1.66 electrons, and the two across it 1.15 each on average. These counts move charge from anions to cations, so they compare only between sites with like neighbours, and to about 0.03 electron. In our tests such counts followed large changes of a gradient, but not always those of about 10%. In a few test crystals an s electron was worth about −19 mm/s of shift, and a p electron +1."]}, "run_times": {"this_property": ["r²SCAN+rVV10 single point with electric field gradients, 2 runs (10 atoms): 21 s (1,152 k-points) and 38 s (540 k-points) on 16 vCPUs.", "r²SCAN+rVV10 single point (10 atoms, 288 k-points): 42 s on 16 vCPUs (Intel Xeon).", "Together these used 27 vCPU-minutes."]}}